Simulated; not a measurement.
{"formula": "C11H11ClFeSi", "space_group": "Cc", "property": "refractive index and optical absorption", "method": {"name": "r²SCAN+rVV10 by independent particles, moved to HSE06's gap, without excitons, local fields, phonons or spin–orbit coupling", "program": "dft"}, "notes": ["The onsets rest on HSE06's gap, which is too narrow in such crystals, and leave out excitons, which lower a real edge and so take back much of that error, or reverse it. In our two tests, that gap lay 0.3 and 0.4 eV above the measured edge of absorption.", "Coordinates of k are in the reciprocal axes of the conventional cell.", "The remaining notes are on the crystal's structure and ground state.", "In a crystal of molecules, the gap in r²SCAN+rVV10 was typically 35 to 45% narrower than by G₀W₀ in our tests."], "caution": "Some of these results are doubtful; see the notes after them.", "values": {"refractive_index_at_long_wavelengths": 1.76, "electronic_permittivity": 3.09, "refractive_index_at_589_nm": 1.78, "refractive_index_at_589_nm_by_polarisation": {"at 30° from a": 1.75, "along b": 1.78, "at 35° from c": 1.82}, "birefringence_at_long_wavelengths": 0.054, "birefringence_at_589_nm": 0.066, "abbe_number": 41, "onset_of_direct_absorption_at_1_per_μm_eV": 5.04, "onset_above_band_gap_eV": 0.01, "onset_of_direct_absorption_at_10_per_μm_eV": 5.17, "direct_absorption_at_589_nm_per_μm": 0, "efficiency_of_an_ideal_solar_cell_0.5_μm_thick_by_direct_absorption_percent": 0.0}, "structure": {"cell": {"a": 13.299, "b": 10.028, "c": 7.707, "beta": 95.12}, "sites": [["Fe", "4a", 0.001, 0.2278, -0.0017], ["Si", "4a", 0.1769, 0.2133, 0.8642], ["C", "4a", 0.0112, 0.0399, 0.911], ["C", "4a", 0.0154, 0.2783, 0.2582], ["C", "4a", 0.0523, 0.1348, 0.7948], ["C", "4a", 0.0645, 0.4089, 0.0338], ["C", "4a", 0.1062, 0.2234, 0.203], ["C", "4a", 0.1387, 0.3029, 0.0612], ["C", "4a", 0.2298, 0.318, 0.6985], ["C", "4a", 0.3814, 0.3173, 0.3184], ["C", "4a", 0.4075, 0.4304, 0.4254], ["C", "4a", 0.4691, 0.2773, 0.2379], ["C", "4a", 0.4895, 0.1073, 0.6539], ["H", "4a", 0.054, 0.0358, 0.485], ["H", "4a", 0.0633, 0.484, 0.933], ["H", "4a", 0.1421, 0.1323, 0.2512], ["H", "4a", 0.2371, 0.2603, 0.58], ["H", "4a", 0.181, 0.4038, 0.6658], ["H", "4a", 0.3045, 0.3553, 0.7451], ["H", "4a", 0.3083, 0.2701, 0.2998], ["H", "4a", 0.3582, 0.4837, 0.5053], ["H", "4a", 0.4245, 0.0444, 0.6649], ["H", "4a", 0.4738, 0.1908, 0.1552], ["H", "4a", 0.4729, 0.2608, 0.8598], ["Cl", "4a", 0.2779, 0.0621, 0.944]], "relaxed_in": "r²SCAN+rVV10", "starting_structure": "a measured one from the Crystallography Open Database"}, "ground_state": {"method": "r²SCAN+rVV10", "program": "dft", "energy_above_hull_meV_per_atom": 192, "magnetic_order": "none"}, "notes_on_the_results": {"notes": ["The shift to HSE06's gap, of 1.82 eV, is probably set by d or f levels. It would then be false for the other transitions, and this spectrum far from the real one.", "Every transition is moved up by 1.82 eV, which makes the least direct gap 5.03 eV, as in HSE06. That is also its band gap.", "The transition across r²SCAN+rVV10's least direct gap, at a point near k = (0, 0.21, 0), is weak: its Kane energy 2|p|²/m is 0.01 eV, as a mean over polarisations. That is summed over the 2 transitions within about 0.03 eV of the lowest. The first transition at that point whose mean Kane energy is 1 eV or more lies 1.67 eV higher.", "Some polarisation reaches 1 per μm at 5.03 eV, and at 5.18 eV all of them do, a spread of 0.14 eV. The first polarisation lies along b and the last at 29° from a, 90° apart.", "Up to 12 eV, the mean ε₂, smoothed by 0.1 eV, has peaks of 0.56 at 5.2 eV, 6.5 at 7.0 eV, 2.4 at 8.2 eV and 4.1 at 9.6 eV.", "If this gap lies between the filled and the empty d levels of Fe, HSE06 may overstate it, since in pyrite it sets such levels over 1 eV farther apart than GW does (Zhang and Jiang, 2021, Front. Chem. 9, 747972). The onsets would then be too high, and the index too low."], "on_the_method": {"known_error": "In our test on pyrite, in which so large a shift was set by d levels, this method put the edge of absorption over 1 eV too high."}}, "run_times": {"this_property": ["HSE06 single point with band energies (50 atoms, 12 k-points, bands at 5 k-points): 23 s on 16 vCPUs (AMD EPYC).", "r²SCAN+rVV10 single point with independent-particle optics (50 atoms, 36 k-points, 215 bands, k·p interpolation between the k-points): 24 s on 16 vCPUs (AMD EPYC).", "r²SCAN+rVV10 single point with independent-particle optics (50 atoms, 36 k-points, 1 k-point for the optics, 81 empty bands): 21 s on 16 vCPUs (AMD EPYC).", "Together these used 18 vCPU-minutes."]}}